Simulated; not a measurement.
{"formula": "Na2Cu2TiSe4", "space_group": "C2/m", "property": "orbital make-up of the electronic states", "method": {"name": "r²SCAN, with Löwdin's projections of the states", "program": "our DFT code", "known_error": "In our tests on 61 crystals, our DFT code and VASP agreed within 0.05 eV on a centre and 1 point on a share nine times in ten, but another choice of orbitals often changes a share by 10 to 60% of itself, and typically moves a centre by 0.1 eV, or by 0.3 for an early metal's d and 0.7 for a metal's p."}, "notes": ["Our DFT code projects the states on free atoms' orbitals, made orthogonal by Löwdin's method, and our own script averages over energy, so counts and shares are approximate.", "A shell's centre is the mean energy of the middle 80% of its filled states, over all its element's atoms, and its marks are the means around their 10% and 90% points. Its count includes its share of the bonds, so a formally empty shell has one too.", "Energies are from the Fermi level, and states are counted down to −12 eV, or −17 for Ti 3d and Se 4p. A shell may have gaps between its marks, so its centre is a mean and needn't be a level. Weight in a distant band can pull a mark far out, and the centre too.", "Densities of states are of both spins, and are converged to about 5%, except beside narrow peaks and in dips. Those at the Fermi level are averaged over about 0.1 eV, so beside a steep edge they take in its tail.", "The rest of the states lies in shells that aren't named, such as most elements' outer s, or in no orbital, as between the atoms. Most metals' empty p shells aren't projected on, so their neighbours' counts and shares take in part of that weight.", "These states are calculated without spin–orbit coupling, which would split Se 4p."], "caution": "The crystal's structure or ground state is in some doubt; see the notes after the results.", "values": {"filled_shells": {"Cu 3d": {"electrons_per_atom": 9.7, "centre_eV": -2.6, "lower_mark_eV": -4.1, "upper_mark_eV": -1.2}, "Ti 3d": {"electrons_per_atom": 2.7, "centre_eV": -2.97, "lower_mark_eV": -6.8, "upper_mark_eV": -0.7}, "Se 4p": {"electrons_per_atom": 4.9, "centre_eV": -3.51, "lower_mark_eV": -5.4, "upper_mark_eV": -1.1}}, "states_at_the_fermi_level_per_eV_per_atom": 0.11, "mean_states_per_eV_per_atom_in_ranges_from_the_fermi_level": {"−1.5 to 0 eV": 0.56, "−0.3 to 0 eV": 0.19, "0 to 0.3 eV": 0.14, "0 to 1.5 eV": 0.45}, "shares_at_the_fermi_level_percent": {"Se 4p": 42, "Ti 3d": 37, "Cu 3d": 18, "the rest": 3}, "states_at_the_fermi_level_per_eV_per_atom_of_its_element": {"Cu 3d": 0.089, "Ti 3d": 0.36, "Se 4p": 0.1}}, "structure": {"cell": {"a": 14.107, "b": 3.771, "c": 7.279, "beta": 112.09}, "sites": [["Na", "4i", 0.1349, 0, 0.5662], ["Cu", "4i", 0.3163, 0, 0.015], ["Ti", "2a", 0, 0, 0], ["Se", "4i", 0.1991, 0, 0.2036], ["Se", "4i", 0.49, 0, 0.2418]], "relaxed_in": "r²SCAN", "starting_structure": "a calculated one, made by putting other elements into a structure from the Materials Project or the Crystallography Open Database and relaxing it with the learned potential PET-OMat"}, "ground_state": {"method": "r²SCAN", "program": "our DFT code", "energy_above_hull_meV_per_atom": 42, "magnetic_order": "ferromagnetic", "kind_of_order_is_decided_in_this_method": false}, "notes_on_the_results": {"notes": ["Within 1.5 eV of the Fermi level the density of states, per eV and atom and averaged over about 0.1 eV, is highest (1.13) at −1.25 eV. Within 1.5 eV of the Fermi level it is lowest (0.027) at +1.30 eV.", "The remaining notes are on the crystal's structure and ground state.", "The crystal lies 42 meV per atom above another structure of this formula, one from our own calculations in space group Pm.", "The magnetic order is undecided, since the lowest states are too close to rank with confidence. DFT often gives a metal weak moments that the real one lacks, so this one's may not be real."]}, "run_times": {"this_property": ["Our DFT code, r²SCAN single point with density of states (9 atoms, 600 k-points, 3,240-point k-mesh for the density of states, spin-polarised): 3.6 min on 16 vCPUs (Intel Xeon)."]}}